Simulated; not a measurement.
{"formula": "Zr4TaZn3", "space_group": "P4/mmm", "property": "plasma frequency and Fermi velocity", "method": {"name": "r²SCAN", "program": "The DFT code and BoltzTraP2 26.3.1", "known_error": "In our tests on 28 metals, its plasma frequencies missed the measured ones by 13% in the median and were mostly too high, most of all in the magnets Fe and FeSn, at 1.7 and 2.6 times the measured."}, "notes": ["BoltzTraP2 interpolated the bands from 1125 irreducible k-points. The sums over the Fermi surface are at 300 K, without spin–orbit coupling. The plasma frequency is Drude's, unscreened. All electrons are taken to have one mean free path λ, which isn't calculated. Correlations that make electrons heavier are left out.", "These are the figures of the magnetic order that is given, and can change much with that order.", "The remaining notes are on the crystal's structure and ground state.", "The magnetic orders were compared without spin–orbit coupling, which is strong on Ta, and can change which is lowest."], "caution": "The crystal's structure or ground state is in some doubt; see the notes after the results.", "structure": {"cell": {"a": 3.336, "c": 13.679}, "sites": [["Zr", "2g", 0, 0, 0.1324], ["Zr", "2g", 0, 0, 0.378], ["Ta", "1c", 0.5, 0.5, 0], ["Zn", "1d", 0.5, 0.5, 0.5], ["Zn", "2h", 0.5, 0.5, 0.2568]], "relaxed_in": "r²SCAN", "starting_structure": "a calculated one from the Alexandria database"}, "values": {"plasma_frequency_eV": 3.28, "rms_fermi_velocity_1e5_m_per_s": 3.43, "resistivity_times_mean_free_path_1e-16_ohm_m2": 16.9, "lowest_plasma_frequency_eV": 1.67, "highest_plasma_frequency_eV": 3.83, "resistivity_times_mean_free_path_along_best_axis_1e-16_ohm_m2": 12.7, "resistivity_times_mean_free_path_along_worst_axis_1e-16_ohm_m2": 50.2}, "ground_state": {"method": "r²SCAN", "program": "dft", "energy_above_hull_meV_per_atom": 51, "magnetic_order": "antiferromagnetic"}, "notes_on_the_results": {"notes": ["The plasma frequency is 3.83 eV in the ab plane and 1.67 along c, with a root mean square of 3.28. On their own k-mesh, these sums have 0.67 states per eV and atom at the Fermi level.", "The resistivity times λ is 12.7 × 10⁻¹⁶ Ω m² in the ab plane and 50.2 along c, with a harmonic mean of 16.9.", "The remaining notes are on the crystal's structure and ground state.", "Only some starts reach its moments, and DFT often gives such a metal moments that the real one lacks, so this one's may not be real."]}, "run_times": {"this_property": ["r²SCAN single point with band energies, 10 runs (16 atoms, 512 k-points, spin-polarised): from 33 s (bands at 40 k-points) to 1.7 min (bands at 563 k-points) on 16 vCPUs (AMD EPYC), summing to 11 min.", "BoltzTraP2, band interpolation and Boltzmann transport, 5 runs (16 atoms, 28 bands): from 5 s (40 irreducible k-points) to 18 s (1,125 irreducible k-points) on 4 vCPUs (AMD EPYC), summing to 44 s.", "Together these used 3.1 vCPU-hours."]}}